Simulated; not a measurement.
{"formula": "Ni15Zn4Al", "space_group": "P4/mmm", "property": "electric field gradients and quadrupole couplings", "method": {"name": "r²SCAN", "program": "our DFT code", "known_error": "In our tests on 74 crystals, none a known magnet or with a U, 83 quadrupole couplings lay typically 10% from the measured ones, but small ones can be far off, and in four salts with nearly degenerate d orbitals Fe's Mössbauer splittings were mostly 1.6 to 3 times too large."}, "notes": ["The gradients are for atoms at rest. Vzz is the tensor's principal value of largest size. A coupling is the size of eQVzz/h, for the isotope's tabulated quadrupole moment Q (Stone, IAEA, INDC(NDS)-0833, 2021). A site's number counts its element's sites in the structure's order.", "The gradients are those of the magnetic state, whose order, uneven filling of the orbitals or slight distortion can give a site a gradient or an asymmetry that the structure's symmetry forbids. Where it makes a site's atoms differ, the largest is given. An NQR line leaves out the hyperfine field of that order, which would split it.", "The remaining notes are on the crystal's structure and ground state.", "r²SCAN can give a metal moments that are too large, or that the real one lacks, and can choose the wrong order."], "caution": "Some of these results are doubtful; see the notes after them.", "values": {"sites": {"Ni1": {"Vzz_1e21_V_per_m2": -1.57, "asymmetry": 0.0, "isotope": "61Ni", "quadrupole_coupling_size_MHz": 6.17, "highest_NQR_line_MHz": 3.08}, "Ni2": {"Vzz_1e21_V_per_m2": -0.55, "asymmetry": 0.08, "isotope": "61Ni", "quadrupole_coupling_size_MHz": 2.15, "highest_NQR_line_MHz": 1.08}, "Ni3": {"Vzz_1e21_V_per_m2": -0.16, "asymmetry": 0.0, "isotope": "61Ni", "quadrupole_coupling_size_MHz": 0.607, "highest_NQR_line_MHz": 0.304}, "Ni4": {"Vzz_1e21_V_per_m2": -0.59, "asymmetry": 0.0, "isotope": "61Ni", "quadrupole_coupling_size_MHz": 2.31, "highest_NQR_line_MHz": 1.15}, "Ni5": {"Vzz_1e21_V_per_m2": -0.77, "asymmetry": 0.1, "isotope": "61Ni", "quadrupole_coupling_size_MHz": 3.03, "highest_NQR_line_MHz": 1.52}, "Ni6": {"Vzz_1e21_V_per_m2": -0.44, "asymmetry": 0.28, "isotope": "61Ni", "quadrupole_coupling_size_MHz": 1.74, "highest_NQR_line_MHz": 0.88}, "Zn1": {"Vzz_1e21_V_per_m2": 0.19, "asymmetry": 0.0, "isotope": "67Zn", "quadrupole_coupling_size_MHz": 0.562, "highest_NQR_line_MHz": 0.169}, "Zn2": {"Vzz_1e21_V_per_m2": 0.0}, "Al": {"Vzz_1e21_V_per_m2": -0.17, "asymmetry": 0.0, "Vzz_axis": "along c", "isotope": "27Al", "quadrupole_coupling_size_MHz": 0.619, "highest_NQR_line_MHz": 0.186}}}, "structure": {"cell": {"a": 3.531, "c": 17.659}, "sites": [["Ni", "1a", 0, 0, 0], ["Ni", "2e", 0, 0.5, 0.5], ["Ni", "2g", 0, 0, 0.1997], ["Ni", "2g", 0, 0, 0.4], ["Ni", "4i", 0, 0.5, 0.0995], ["Ni", "4i", 0, 0.5, 0.2999], ["Zn", "2h", 0.5, 0.5, 0.2001], ["Zn", "2h", 0.5, 0.5, 0.3999], ["Al", "1c", 0.5, 0.5, 0]], "relaxed_in": "r²SCAN", "starting_structure": "a calculated one from the Alexandria database"}, "ground_state": {"method": "r²SCAN", "program": "our DFT code", "energy_above_hull_meV_per_atom": 18, "magnetic_order": "ferromagnetic"}, "notes_on_the_results": {"notes": ["By Löwdin's projections, Al's p orbital along the axis of Vzz holds 0.91 electrons, and the two across it 0.86 each on average. These counts move charge from anions to cations, so they compare only between sites with like neighbours, and to about 0.03 electron. In our tests an imbalance of under 0.2 electron followed the gradient poorly.", "At Zn2, Vzz is under 0.005 in size, and is counted as zero.", "The gradient at Ni1, Ni2, Ni3, Ni4, Ni5 and Ni6 is less sure than the known error says. In our repeats of gradients over 0.3 × 10²¹ V/m² that passed our other checks, our DFT code's and VASP's sizes differed by over a quarter at 17 of 48 sites of Ni and 12 of 44 of Ir, against 4% of all others.", "At Ni1, Ni2, Ni3, Ni4, Ni5, Ni6 and Zn1, a coarser mesh of k-points may change the gradient by up to a quarter, or by 0.04 × 10²¹ V/m² where it is small."]}, "run_times": {"this_property": ["Our DFT code, r²SCAN single point with electric field gradients, 2 runs (20 atoms, spin-polarised): 81 s (392 k-points) and 97 s (900 k-points) on 16 vCPUs (AMD EPYC).", "Our DFT code, r²SCAN single point (20 atoms, 1,014 k-points, spin-polarised): 2.5 min on 16 vCPUs (AMD EPYC).", "Together these used 87 vCPU-minutes."]}}